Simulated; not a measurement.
{"formula": "Zn2SnSe4", "space_group": "I-4", "property": "point defect", "of": {"defect": "Al on Zn's site", "site": ["Zn", "2c", 0, 0.5, 0.25]}, "method": {"name": "HSE06 supercell at one k-point, with the atoms held where r²SCAN+rVV10 left them after a search in PBEsol, and corrected for its size", "program": "VASP 6.6.1, with our DFT code for the band gap and the permittivities, and pydefect 0.10.1 for the correction"}, "notes": ["Charges from +1 to −1 were calculated, in a supercell of 56 atoms whose images lie 11.2 Å apart. There, at one mean-value k-point, away from Γ, VASP relaxed eleven defect structures with PBEsol, and then, with r²SCAN+rVV10, the best at each charge that the defect held. A relaxation stops, often at its first step in the second functional, once it is predicted to gain under 4 meV more in the first or 8 meV in the second, and that gain is counted. One that runs out of steps may have up to 50 meV left. The size correction (after Kumagai and Oba) uses a static permittivity of 10.3 to 10.5 by axis. Of two sites it is on the one that is lowest at a charge of +1, by 0.04 eV in PBEsol. Its other charges were started only there, and on another site its levels may differ.", "Only the nearest neighbours are listed, so longer bonds may be left out.", "A shallow level's depth isn't the hybrid's own, since the model takes its mass and permittivity from the study in r²SCAN.", "The remaining notes are on the crystal's structure and ground state.", "The gap in r²SCAN+rVV10 is typically 20 to 30% too narrow, by our tests.", "With spin–orbit coupling a gap in r²SCAN+rVV10 is usually too narrow, so it needn't be nearer the real one than the gap without."], "caution": "Some of these results are doubtful; see the notes after them.", "structure": {"cell": {"a": 5.586, "c": 11.244}, "sites": [["Zn", "2a", 0, 0, 0], ["Zn", "2c", 0, 0.5, 0.25], ["Sn", "2b", 0, 0, 0.5], ["Se", "8g", 0.2277, 0.2586, 0.8634]], "relaxed_in": "r²SCAN+rVV10", "starting_structure": "a calculated one from the Alexandria database"}, "values": {"host_band_gap_eV": 1.77, "stable_charges": [1, 0], "transition_levels": [{"charges": "+1/0", "above_valence_band_eV": 1.75, "below_conduction_band_eV": 0.02, "kind": "shallow donor"}]}, "ground_state": {"method": "r²SCAN+rVV10", "program": "our DFT code", "energy_above_hull_meV_per_atom": 27, "magnetic_order": "none"}, "notes_on_the_results": {"notes": ["VASP then ran HSE06 on three of the defect's structures and on the perfect cell, with the atoms held. Those are the states that were stable in r²SCAN or might become so, and the hybrid hasn't tested any other charge. The valence-band top is the perfect cell's highest level, moved by r²SCAN's step from its k-point to the true top, and the gap of 1.8 eV is HSE06's by our DFT code. These values leave out spin–orbit coupling, which narrows the ground state's gap by 0.11 eV.", "As the Fermi level rises through the gap, the defect's charge goes from +1 to 0. (+1/0) is shallow: no deeper state of its electron was found, and a hydrogen-like model with a calculated band mass of 0.17 free-electron masses binds it by roughly 0.021 eV. No negative state was found to be stable in the gap (though the crossing (+1/−1) lies only 0.27 eV inside the conduction band).", "Counting from the valence-band top, the study from r²SCAN+rVV10's energies, in the same gap, has (+1/0) shallow, about 0.021 eV from the conduction-band bottom by a hydrogen-like model.", "At a charge of +1, it has 4 Se at 2.43 Å, where Zn had 4 Se at 2.45 Å.", "At a charge of −1 the extra electrons spread widely from each of the search's usual starting structures that settled in PBEsol, whose conduction band lies too low. So three distorted starting structures were relaxed again at a k-point where that band lies 0.34 eV higher. None gave a settled structure with those electrons localised in the gap. A DX centre isn't ruled out.", "Another form of this crystal is 2 meV per atom lower, so this one may be unstable to a distortion that this supercell can't hold."], "on_the_method": {"known_error": "Twenty donors' levels were 0.13 eV from measured ones on average, but the eight deeper than 0.1 eV were 0.3 off and the worst 1.2."}}, "run_times": {"this_property": ["Our DFT code, r²SCAN single point, 2 runs (7 atoms): 6 s (4×4×4 k-mesh) and 11 s (245 k-points) on 4 vCPUs (AMD EPYC).", "Our DFT code, r²SCAN single point with band energies, 3 runs (7 atoms): from 7 s (4×4×4 k-mesh, bands at 3 k-points) to 11 s (4×4×4 k-mesh, bands at 49 k-points) on 4 vCPUs (AMD EPYC), summing to 26 s.", "Our DFT code, HSE06 single point with band energies (7 atoms, 5×5×5 k-mesh, bands at 2 k-points): 86 s on 16 vCPUs (AMD EPYC).", "Our DFT code, r²SCAN DFPT Γ-point phonons, permittivity and Born charges with their ground state (7 atoms, 128 k-points, further k-points of its own for the field's response): 49 s on 16 vCPUs (AMD EPYC).", "pydefect, finite-size charge corrections, 12 runs: 2 to 3 s each on 4 vCPUs (AMD EPYC), summing to 29 s.", "Its runs, timed or not, include those on the perfect crystal, and the semilocal search for the defect's structures."]}}